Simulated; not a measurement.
{"formula": "SrCa4O5", "space_group": "C2/m", "property": "elastic stiffness", "method": {"name": "r²SCAN, from the stresses under strains of about 1% with the atoms relaxed, at 0 K", "program": "dft", "known_error": "In our tests of r²SCAN on semiconductors and insulators without moments, the bulk modulus was typically 6% from the measured one (167 crystals), and the shear modulus 4%, mostly too high (57)."}, "notes": ["The constants are the independent ones, in Voigt's notation, with x along a and y in the plane of a and b.", "The first three moduli are a polycrystal's, as Hill's means of Reuss's and Voigt's bounds, and they give the sound speeds and the Debye temperature. The hydrostatic bulk modulus is a single crystal's, in the limit of zero pressure. The minimum conductivity is Cahill's estimate of what vibrations alone would carry in the same solid fully disordered, at high temperature, and isn't the crystal's.", "An elastically stable crystal can still have unstable vibrations.", "The remaining notes are on the crystal's structure and ground state.", "The gap in r²SCAN is typically 20 to 30% too narrow, by our tests."], "structure": {"cell": {"a": 11.429, "b": 3.44, "c": 8.452, "beta": 119.49}, "sites": [["Sr", "2a", 0, 0, 0], ["Ca", "4i", 0.1979, 0, 0.7962], ["Ca", "4i", 0.399, 0, 0.5952], ["O", "2c", 0, 0, 0.5], ["O", "4i", 0.2039, 0, 0.3082], ["O", "4i", 0.3951, 0, 0.1074]], "relaxed_in": "r²SCAN", "starting_structure": "a calculated one from the Alexandria database"}, "values": {"bulk_modulus_GPa": 110, "shear_modulus_GPa": 75.1, "young_modulus_GPa": 184, "poisson_ratio": 0.22, "elastically_stable": true, "elastic_constants_GPa": {"C11": 208, "C12": 62.6, "C13": 61.2, "C22": 209, "C23": 58.6, "C33": 210, "C44": 73.6, "C55": 76.3, "C66": 78.2, "C15": -1.9, "C25": -3.1, "C35": 3.4, "C46": -3.4}, "density_g_per_cm3": 3.77, "hydrostatic_bulk_modulus_GPa": 110, "bulk_modulus_bounds_GPa": [110, 110], "shear_modulus_bounds_GPa": [75.0, 75.2], "universal_anisotropy_index": 0.01, "bulk_over_shear_modulus": 1.47, "young_moduli_along_x_y_z_GPa": [179, 182, 183], "linear_compressibilities_along_x_y_z_per_TPa": [3.01, 3.03, 3.04], "longitudinal_sound_speed_km_per_s": 7.47, "transverse_sound_speed_km_per_s": 4.47, "mean_sound_speed_km_per_s": 4.94, "debye_temperature_K": 604, "minimum_lattice_thermal_conductivity_W_per_m_K": 1.5}, "ground_state": {"method": "r²SCAN", "program": "dft", "energy_above_hull_meV_per_atom": 20, "magnetic_order": "none"}, "run_times": {"this_property": ["r²SCAN relaxation in a fixed cell for the elastic constants, 8 runs (10 atoms, 120 k-points): from 5 s (3 steps) to 8 s (4 steps) on 16 vCPUs (AMD EPYC), summing to 50 s."]}}